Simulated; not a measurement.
{"formula": "Li2B4O7", "space_group": "I4_1cd", "property": "relaxed structure and ground state", "method": {"name": "BLYP", "program": "dft", "in_general": "The crystal is relaxed with density functional theory in a plane-wave PAW code, using BLYP, a GGA functional, with spin. DFT starts from a learned potential's guess (PET-MAD or PET-OMat) where that lies near the starting structure, and from the starting structure too where the guess goes far. A few collinear magnetic orders are tried wherever a moment survives, and the relaxation keeps the starting symmetry unless such an order lowers it. All this is at 0 K, for perfectly ordered crystals, without zero-point energy, spin–orbit coupling, a Hubbard U or long-range dispersion forces."}, "values": {"volume_Å3_per_atom": 9.93, "density_g_per_cm3": 2.18, "formation_energy_eV_per_atom": -2.543, "band_gap_eV": 5.52, "least_direct_gap_eV": 5.56, "magnetic_order": "none"}, "structure": {"cell": {"a": 9.614, "c": 11.169}, "sites": [["Li", "16b", 0.1767, 0.1872, 0], ["B", "16b", 0.0437, 0.1146, 0.7579], ["B", "16b", 0.0742, 0.3303, 0.6242], ["O", "8a", 0, 0, 0.1849], ["O", "16b", 0.0671, 0.3477, 0.103], ["O", "16b", 0.0801, 0.172, 0.3256], ["O", "16b", 0.1212, 0.2236, 0.6944]], "relaxed_in": "BLYP", "starting_structure": "a measured one from the Crystallography Open Database", "before_relaxation": {"space_group": "I4_1cd", "cell": {"a": 9.479, "c": 10.29}, "sites": [["Li", "16b", 0.1497, 0.1651, 0], ["B", "16b", 0.0537, 0.1125, 0.7316], ["B", "16b", 0.0861, 0.3319, 0.5999], ["O", "8a", 0, 0, 0.1492], ["O", "16b", 0.0568, 0.3438, 0.0803], ["O", "16b", 0.0671, 0.1776, 0.3054], ["O", "16b", 0.1372, 0.2183, 0.6645]]}}, "measured": ["Measured at an unlisted temperature: a = 9.479 Å and c = 10.290 Å (Muradyan et al., Kristallografiya 34, 1400, 1989; COD 1511473). The relaxed volume is 11.7% larger. In the measured cell, the relaxed fractional coordinates put every atom within 0.40 Å of its measured place."], "notes_on_the_results": {"notes": ["Relaxed Li₂B₄O₇: space group I4_1cd, 52 atoms in the primitive cell, 9.93 Å³ per atom, 2.18 g/cm³", "Neighbours: Li has 4 O at 1.97 to 2.19 Å [LiO₄, with angles of 68 to 141°]. B1 has 4 O at 1.43 to 1.56 Å. B2 has 3 O (1 at 1.37 and 2 at 1.39 Å). O1 has 2 B at 1.43 Å (111° apart). O2 has 2 B at 1.39 and 1.56 Å (119° apart) and 2 Li at 2.02 and 2.19 Å. O3 and O4 have 2 B at 1.37 to 1.51 Å (116 to 130° apart) and 1 Li at 1.97 to 2.00 Å. The shortest Li–Li distance is 3.09 Å.", "DFT ends in this structure from a learned potential's guess, which lay near the starting structure.", "Formation energy: −2.543 eV per atom, from bcc Li (space group Im-3m), α-rhombohedral B (space group R-3m) and O₂ molecules.", "Magnetism: no moments survive from a start with parallel spins.", "Band gap (BLYP): 5.52 eV, indirect, from the zone-boundary point k = (0, 0, 1) to Γ. The least direct gap is 5.56 eV, at Γ. Here k is in the reciprocal axes of the conventional cell."]}, "run_times": {"this_calculation": ["The learned potential PET-MAD, first guess at the structure, which DFT may not use (52 atoms): 11 s on 4 vCPUs (Intel Xeon).", "BLYP single point, 2 runs (52 atoms): 28 s (72 k-points) and 79 s (3×3×3 k-mesh, spin-polarised) on 4 vCPUs (Intel Xeon).", "BLYP relaxation, 2 runs (52 atoms): 10 s (16 k-points, 2 steps) and 85 s (3×3×3 k-mesh, 12 steps) on 16 vCPUs (Intel Xeon).", "BLYP single point with band energies, 2 runs (52 atoms, 16 k-points): 16 s (bands at 37 k-points) and 20 s (bands at 12 k-points) on 16 vCPUs.", "Together these used 43 vCPU-minutes."]}}